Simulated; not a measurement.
{"formula": "C10H14CoN4O8", "space_group": "P-1", "property": "magnetic ground state among collinear orders", "method": {"name": "r²SCAN+rVV10", "program": "dft", "known_error": "On insulators without a U in our tests, it told rightly whether a magnet has a net moment or is an antiferromagnet in 124 of 135, missed measured ordered moments by 0.4 μB on average, and gave an order to 9 of 22 that really have none. Its competing phases and elements may have used any of our builds. Put on one zero, their energies agreed within 0.13 meV per atom in nine of ten, but about one magnetic run in fifty ended in another state."}, "notes": ["The moments are spins alone, and a site's is that within a sphere whose radius is about 0.4 of its atom's shortest bond.", "A label such as O3 counts that element's sites, in the structure's order.", "Without a U, the gap in r²SCAN+rVV10 of a compound with moments on an open d shell can be several times too narrow."], "caution": "Some of these results are doubtful; see the notes after them.", "values": {"magnetic_order": "ferromagnetic", "kind_of_order_is_decided_in_this_method": false, "net_moment_μB_per_formula_unit": 3.0, "magnetisation_T": 0.11, "site_moments_μB": {"Co": 2.59, "O3": 0.04}, "list_of_orders": [{"order": "spins opposed in all of the Co–Co pairs at 5.38 Å, none at 6.98 Å and all at 9.38 Å", "energy_meV_per_magnetic_atom": -0.2}, {"order": "spins opposed in none of the Co–Co pairs at 5.38 Å, all at 6.98 Å and none at 9.38 Å", "energy_meV_per_magnetic_atom": -0.2}, {"order": "spins opposed in none of the Co–Co pairs at 5.38 Å, all at 6.98 Å and all at 9.38 Å", "energy_meV_per_magnetic_atom": -0.2}, {"order": "spins opposed in all of the Co–Co pairs at 5.38 Å, none at 6.98 Å and none at 9.38 Å", "energy_meV_per_magnetic_atom": -0.2}, {"order": "parallel spins", "energy_meV_per_magnetic_atom": 0}]}, "structure": {"cell": {"a": 5.379, "b": 6.984, "c": 9.379, "alpha": 82.47, "beta": 89.75, "gamma": 71.52}, "sites": [["Co", "1a", 0, 0, 0], ["C", "2i", 0.1277, 0.179, 0.7296], ["C", "2i", 0.1488, 0.6904, 0.2476], ["C", "2i", 0.2858, 0.517, 0.3391], ["C", "2i", 0.4619, 0.5862, 0.6982], ["C", "2i", 0.4977, 0.3496, 0.8959], ["O", "2i", 0.1051, 0.2084, 0.1123], ["O", "2i", 0.2322, 0.2183, 0.6146], ["O", "2i", 0.2348, 0.0397, 0.831], ["O", "2i", 0.2463, 0.0115, 0.3797], ["N", "2i", 0.2561, 0.7551, 0.1291], ["N", "2i", 0.3533, 0.5186, 0.8145], ["H", "2i", 0.0562, 0.6816, 0.8683], ["H", "2i", 0.1745, 0.1393, 0.2099], ["H", "2i", 0.2001, 0.4633, 0.4344], ["H", "2i", 0.2226, 0.089, 0.4607], ["H", "2i", 0.3425, 0.7262, 0.6341], ["H", "2i", 0.4343, 0.9335, 0.3814], ["H", "2i", 0.409, 0.2923, 0.9892]], "relaxed_in": "r²SCAN+rVV10", "starting_structure": "a measured one from the Crystallography Open Database"}, "ground_state": {"method": "r²SCAN+rVV10", "program": "dft", "energy_above_hull_meV_per_atom": 157}, "notes_on_the_results": {"notes": ["By their coarse meshes of k-points, the list's energies can be several meV off.", "The lowest orders that were compared lie within 1 meV per magnetic atom of each other, so in this method the crystal would order only below about 10 K, if at all, unless other pairs of spins couple more strongly.", "Its volume ends 6% smaller than in the measured structure from which it began. The calculation leaves out thermal and zero-point expansion.", "The magnetic order is undecided, since the lowest states are too close to rank with confidence. One of them has opposed spins and no net moment, and the values are for another.", "No state is clearly lower than this one, of those found from nine collinear starts. The list's distances and energies, per Co, are from rougher runs with fewer k-points, on the structure relaxed from parallel spins. With the full k-points, and relaxed only where that promised a gain, the best other state lies 0.2 meV per Co lower. That is so slight that parallel spins are shown by convention. The list leaves out further states, from −0.1 up.", "Other spin states of Co were relaxed from the one that is given, of a net 3 μB per Co, with any net moment held. They kept its symmetry, so another distortion could lower them. The state of 1 μB lies 68 meV per Co higher. Holding a net 5 μB per Co in place of 3 costs 2.2 eV with no atom moved, so that wasn't relaxed."]}}